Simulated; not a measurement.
{"formula": "C6H8ClNO2", "space_group": "P-1", "property": "relaxed structure and formation energy", "method": {"name": "r²SCAN+rVV10", "program": "dft", "known_error": "On molecular and organic crystals with hydrogen in our tests, none with a Hubbard U, it put 14 formation energies 0.1 eV per atom below their measured enthalpies, and made volumes 5% too small, on average. Its competing phases and elements may have used any of our builds. Put on one zero, their energies agreed within 0.13 meV per atom in nine of ten, but about one magnetic run in fifty ended in another state."}, "notes": ["The hull is built from a list of measured and predicted phases of these elements, in the same method. Most of those were relaxed by a learned potential and then loosely by DFT, which in a few left the potential's cell as it was.", "The formation energy leaves out zero-point energy, which matters with so much hydrogen, and in our tests those of compounds rich in N–H bonds lay 0.06 to 0.19 eV per atom below their measured enthalpies.", "The cohesive energy is relative to free atoms, and not to free molecules.", "An organic compound can lie far above the hull and still keep, since its bonds change only over high barriers.", "The groups are judged by their atoms' distances, and leave out bonds to metals.", "A label such as C1 counts that element's sites, in the structure's order.", "The formation energy is relative to graphite, H₂ molecules, O₂ molecules, N₂ molecules and Cl₂ molecules.", "In a crystal of molecules, the gap in r²SCAN+rVV10 was typically 35 to 45% narrower than by G₀W₀ in our tests."], "values": {"formation_energy_eV_per_atom": -0.384, "energy_above_hull_meV_per_atom": 207, "cohesive_energy_eV_per_atom": 4.65, "band_gap_eV": 3.15, "gap_is_direct": false, "least_direct_gap_eV": 3.3, "density_g_per_cm3": 1.63, "volume_Å3_per_atom": 9.13, "magnetic_order": "none", "covalent_groups_of_non_metals_per_formula_unit": {"C6H8NO2": 1}, "dimensions_of_bonding": 0, "is_polar": false, "nearest_neighbours_Å": {"H–O": 0.98, "H–N": 1.03, "C–H": 1.08, "C–N": 1.33, "C–O": 1.34, "H–Cl": 1.98}, "neighbours": {"C1": "2 H at 1.10 Å (107° apart), 1 O at 1.40 Å and 1 C at 1.50 Å (O–C–C 112°)", "C2": "1 N at 1.33 Å and 2 C at 1.40 and 1.50 Å", "C3": "1 H at 1.08 Å, 1 N at 1.34 Å and 1 C at 1.38 Å (N–C–C 119°)", "C4": "1 O at 1.34 Å and 2 C at 1.39 and 1.40 Å", "C5 and C6": "1 H at 1.08 Å and 2 C at 1.38 to 1.39 Å (C–C–C 120°)", "H1, H3, H4, H6 and H8": "1 C at 1.08 to 1.10 Å", "H2": "1 N at 1.03 Å, facing 1 Cl at 2.27 Å (N–H···Cl 148°)", "H5": "1 O at 1.00 Å, facing 1 Cl at 1.98 Å (O–H···Cl 177°)", "H7": "1 O at 0.98 Å, facing 1 Cl at 2.15 Å (O–H···Cl 159°)", "O1 and O2": "1 H at 0.98 to 1.00 Å and 1 C at 1.34 to 1.40 Å", "N": "1 H at 1.03 Å and 2 C at 1.33 and 1.34 Å (C–N–C 124°)", "Cl": "1 H at 1.98 Å"}, "lowest_mixture_of_other_formulas": [{"formula": "H2O", "space_group": "R-3", "share_of_atoms": 0.333, "formation_energy_eV_per_atom": -1.067, "structure_is_from": "the Materials Project"}, {"formula": "NH4Cl", "space_group": "P-43m", "share_of_atoms": 0.333, "formation_energy_eV_per_atom": -0.706, "structure_is_from": "the Materials Project"}, {"formula": "C", "share_of_atoms": 0.333}], "energy_above_that_mixture_meV_per_atom": 207}, "measured": ["The calculation began from the structure of COD 2231476 (doi:10.1107/S1600536811032405).", "Measured: volume 9.67 Å³/atom (200 K, diffraction)."], "structure": {"cell": {"a": 6.612, "b": 7.001, "c": 7.927, "alpha": 74.26, "beta": 68.51, "gamma": 85.46}, "sites": [["C", "2i", 0.2028, 0.3814, 0.3431], ["C", "2i", 0.2258, 0.2792, 0.1941], ["C", "2i", 0.2292, 0.9732, 0.1196], ["C", "2i", 0.2493, 0.3826, 0.0102], ["C", "2i", 0.2526, 0.0703, 0.9372], ["C", "2i", 0.2635, 0.2765, 0.8813], ["H", "2i", 0.0571, 0.4716, 0.3598], ["H", "2i", 0.2065, 0.0071, 0.3742], ["H", "2i", 0.2182, 0.8141, 0.1756], ["H", "2i", 0.2627, 0.986, 0.8383], ["H", "2i", 0.2731, 0.6404, 0.836], ["H", "2i", 0.2813, 0.3562, 0.7386], ["H", "2i", 0.3277, 0.2101, 0.5123], ["H", "2i", 0.342, 0.4834, 0.2964], ["O", "2i", 0.1795, 0.2447, 0.5158], ["O", "2i", 0.2556, 0.581, 0.9708], ["N", "2i", 0.2179, 0.0812, 0.2393], ["Cl", "2i", 0.3257, 0.7609, 0.5666]], "relaxed_in": "r²SCAN+rVV10", "before_relaxation": {"source": "a measured one from the Crystallography Open Database", "space_group": "P-1", "cell": {"a": 6.849, "b": 7.138, "c": 7.968, "alpha": 73.89, "beta": 68.63, "gamma": 86.8}, "sites": [["C", "2i", 0.2173, 0.3772, 0.3476], ["C", "2i", 0.2323, 0.2756, 0.2019], ["C", "2i", 0.2336, 0.9746, 0.1306], ["C", "2i", 0.2448, 0.3767, 0.021], ["C", "2i", 0.2461, 0.0697, 0.9521], ["C", "2i", 0.2522, 0.2728, 0.8955], ["H", "2i", 0.0913, 0.4559, 0.3686], ["H", "2i", 0.224, 0.02, 0.358], ["H", "2i", 0.2287, 0.836, 0.1712], ["H", "2i", 0.2506, 0.9974, 0.8671], ["H", "2i", 0.26, 0.618, 0.876], ["H", "2i", 0.2614, 0.3399, 0.7717], ["H", "2i", 0.334, 0.224, 0.499], ["H", "2i", 0.3422, 0.4671, 0.3019], ["O", "2i", 0.2048, 0.2417, 0.5182], ["O", "2i", 0.2481, 0.5731, 0.9821], ["N", "2i", 0.2283, 0.0807, 0.248], ["Cl", "2i", 0.31, 0.7572, 0.5767]]}}, "notes_on_the_results": {"notes": ["DFT reaches this structure both by itself and after a learned potential has taken the relaxation's first steps. No distortion of lower symmetry was looked for, except any that an order of spins or orbitals brings, so the crystal may be unstable against one.", "Its volume ends 6% smaller than in the measured structure from which it began. The calculation leaves out thermal and zero-point expansion.", "The strongest bonds, judged by their lengths, form separate C₆H₈O₂N groups and single Cl atoms, and the shortest contact between those is H–Cl at 1.98 Å. Between atoms other than H it is O–Cl at 2.98 Å.", "Another structure of this formula, a measured one (COD 2225157) in space group P2_1/c, made of separate Cl and C₆H₈O₂N groups whose atoms are bonded differently, lies 6 meV per atom above the crystal.", "The relaxed crystal is itself among the listed phases, and the Materials Project or the COD lists a sample in its space group.", "No moments survive from a start with parallel spins.", "The band gap is indirect, from the zone-boundary point k = (0, 0.5, 0.5) to a point near k = (0.48, −0.34, 0.37). The least direct gap lies at the zone-boundary point k = (0, 0.5, 0.5). Here k is in the reciprocal axes of the conventional cell."]}, "run_times": {"relaxation_and_ground_state": ["The learned potential PET-MAD, first guess at the structure, which DFT may not use (36 atoms): 34 s on 4 vCPUs (AMD EPYC).", "r²SCAN+rVV10 single point, 2 runs (36 atoms, 36 k-points, spin-polarised): 9 to 13 s each on 16 vCPUs (AMD EPYC).", "r²SCAN+rVV10 relaxation, 5 runs (36 atoms): from 6 s (36 k-points, 2 steps) to 25 s (36 k-points, 14 steps) on 16 vCPUs, summing to 73 s.", "r²SCAN+rVV10 single point with band energies, 3 runs (36 atoms, 36 k-points): from 6 s (bands at 30 k-points) to 17 s (bands at 140 k-points) on 16 vCPUs (AMD EPYC), summing to 30 s.", "Together these used 36 vCPU-minutes."]}}